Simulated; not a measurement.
{"film": "amorphous In–Ga–Zn oxide (In:Ga:Zn = 3:2:1)", "defect": "an oxygen vacancy", "method": "Plane-wave PAW DFT in VASP 6.6.1, with the potentials In_d, Ga_d_GW, Zn, O and H, at 450 eV, in a periodic amorphous cell of about 72 metal atoms, made self-consistent at the one k-point (¼, ¼, ¼). Each run begins with a rough one in PBEsol, which in a charged cell gives a BRMIX warning, as it starts from neutral atoms. Every run is a single point at a structure that r²SCAN relaxed in our DFT code, in a cell that a learned potential had quenched. A defect's structure is a minimum from a search about one site. It needn't be the lowest there, nor its charge the stable one. The cell has one defect for about 100 O, and a uniform background cancels any charge. Its O are matched to the perfect film's by the least movement, which also names any vacant site, and a distance from the defect is from the nearest of that site and its H. r²SCAN and LAK are meta-GGAs, and HSE06 is a screened hybrid. A shift is a core electron's binding energy, as XPS sees it, less its element's mean in the perfect cell. An initial-state shift has no hole, and is that of the depth of r²SCAN's 1s level, for the metals too. A shift with the hole comes from the cost in total energy of taking an electron from one atom's O 1s, In 3d, Ga 2p or Zn 2p shell and out of the cell, while the valence electrons relax, without spin, and the atoms and the other core electrons are held. That cost less the 1s level's depth is set against its mean over eight O, or two atoms of that metal, drawn at random from the perfect cell, and the difference is added to the initial-state shift. A defect's cell is aligned with the perfect one on the levels of the half of the atoms that lie furthest from the defect. The atoms described are any hydroxyl's O, the nearest metal to any H on metal and, where electrons are trapped, the nearby metal or pair of metals whose spheres gain most s electrons in r²SCAN. Beside an H, those must also match the metals that hold the electrons in our DFT code. If that leaves no O or no metal, the most changed one is added, which is that within 4 Å whose 1s level the defect moves most, up or down. In, Ga and Zn count as bonded to O within 2.65, 2.35 and 2.5 Å, and to H within 2.45, 2.2 and 2.25, and H to O within 1.3.", "film's_making": "The film is modelled by 8 cubic, periodic and stoichiometric cells of 174 atoms, with no surface and no hydrogen of their own. A learned potential cooled each from a melt, at 10 K/ps from 1,900 to 700 K, at no pressure. r²SCAN relaxed the cells to zero pressure, though a cube keeps a shear stress of about 1 GPa, and aged them: it put a vacancy (neutral, and +2) or a proton at each O, or a hydride beside each metal atom, relaxed, undid that and relaxed again, and kept any form that was over 0.04 eV lower with no O–O or metal–metal bond. A wider search can still find lower ones. A sputtered or ALD film isn't made so, and its structure may differ.", "known_errors": "An initial-state shift can have the wrong sign beside a defect: in our first 450 or so defects, r²SCAN's hole added 0.4 to 1.0 eV at a hydroxyl, and took 0.3 to 1.0 eV from a metal with trapped electrons, 0.2 ± 0.1 from a hydride's metal and 0.1 ± 0.2 from an O beside a vacancy. Beside a charged defect that was alone, with no free carriers, the shifts would be roughly 0.2 eV higher for each positive charge and lower for each negative one, which can be 100% of them, and that isn't added. The few drawn atoms leave the zero of the shifts with a hole unsure by about 0.04 eV, or 8% of a shift of 0.5 eV. In five defects' cells, a cutoff of 600 eV or four k-points moved r²SCAN's shifts by at most 0.01 eV, or 2% of their mean size. Between gases, such shifts were within about 5% of those of PySCF with all electrons, though each metal had only two or three gases. No larger cell was tried, and no second code has repeated a film.", "lab_check": "Against hydroxyls' measured O 1s shifts in eight crystalline hydroxides and oxyhydroxides, r²SCAN's were 14% (0.16 eV) off on average, mostly too small, which passes our bar of 25%. LAK's and HSE06's were 12% off. In amorphous InGaZnO₄, ZnGa₂O₄ and ZnAl₂O₄, seven separations of O 1s from a metal's line, less the same in that metal's own oxide, were 92% (0.23 eV) off in r²SCAN, which misses that bar, though the sources themselves scatter by 0.1 to 0.3 eV. The shifts of metal–metal bonds in GaSe and InSe had the right sign and were 33% too small, but are too few for a test. No shift at a vacancy or a hydride was checked.", "series": "XPS shifts: oxygen vacancies in amorphous In–Ga–Zn oxide (In:Ga:Zn = 3:2:1)", "cell": {"name": "cell 3, site 141, from a later search", "atoms_with_no_defect": "In36 Ga24 Zn12 O102", "side_Å": 12.99, "film's_density_g/cm³": 6.15}, "charge": "+2", "metals_about_the_vacant_site_in_the_perfect_film": "In4", "atoms_within_4_Å_of_the_defect_or_described_below,_by_their_numbers_in_this_cell,_xyz_in_Å": "the vacant site: 0.00 0.00 0.00; In 33: 0.56 -2.07 -1.00; O 95: 2.15 -1.08 -0.15; In 23: -1.24 0.56 -2.01; O 159: 0.78 -0.09 -2.41; In 2: 2.46 0.91 0.36; In 6: -2.07 0.57 1.58; O 88: -2.61 0.58 -0.48; O 165: 1.34 2.29 -0.77; O 77: -1.42 -1.70 -1.74; O 90: -0.99 2.37 1.42; O 156: -0.30 -2.81 0.80; O 79: 1.58 1.41 2.17; O 119: -0.88 -0.19 3.07; Ga 56: 0.29 3.24 0.38; In 32: -0.10 -2.14 2.81; O 93: 1.86 -1.32 2.86; O 131: -0.66 2.44 -2.65; In 16: 1.35 1.99 -2.96", "about_this_form": ["The film doesn't go back once this defect is undone, so its changes include a lasting rearrangement."], "atoms": [{"line": "O 1s of atom 95", "is": "the most changed O within 4 Å", "neighbours_(and_how_many_O_each_metal_has)": "In at 2.06 Å (5 O), In at 2.07 Å (5 O), In at 2.08 Å (6 O)", "from_the_defect_Å": 2.41, "in_the_perfect_film": "In at 2.10 Å (6 O), Ga at 2.13 Å (5 O), In at 2.17 Å (6 O), In at 2.18 Å (5 O)", "moved_from_there_Å": 0.48, "initial-state_shift_in_r²SCAN_eV": -0.13, "of_which_the_change_from_the_perfect_film_eV": -0.24, "shift_with_the_hole_eV": {"r²SCAN": -0.27, "LAK": -0.28, "HSE06": -0.26}}, {"line": "In 3d of atom 23", "is": "the most changed metal within 4 Å", "neighbours": "O at 2.05, 2.07, 2.14, 2.16 and 2.28 Å; nearest metal Ga at 2.85 Å", "from_the_defect_Å": 2.43, "in_the_perfect_film": "O at 2.10, 2.12, 2.20, 2.21, 2.24 and 2.29 Å; nearest metal Ga at 2.92 Å", "moved_from_there_Å": 0.24, "initial-state_shift_in_r²SCAN_eV": 0.45, "of_which_the_change_from_the_perfect_film_eV": 0.27, "shift_with_the_hole_eV": {"r²SCAN": 0.39, "LAK": 0.37, "HSE06": 0.45}}], "other_atoms_within_4_Å": {"columns": "the atom (and its neighbours), its distance from the defect in Å, its initial-state shift in r²SCAN, and the change in that from the perfect film, in eV", "rows": ["In 33 (5 O, was 6 O) 2.36 0.10 0.17", "O 159 (In4) 2.53 -0.11 0.13", "In 2 (5 O) 2.64 -0.04 0.10", "In 6 (5 O) 2.67 -0.04 0.01", "O 88 (In2Ga) 2.71 0.53 0.17", "O 165 (In2Ga) 2.76 0.27 0.19", "O 77 (In3Ga) 2.82 0.43 0.15", "O 90 (InGa2) 2.94 -0.01 -0.11", "O 156 (In3) 2.94 -0.29 0.04", "O 79 (In2Ga) 3.03 -0.05 0.20", "O 119 (In2Ga) 3.20 0.00 -0.12", "Ga 56 (4 O) 3.27 0.35 0.01", "In 32 (5 O) 3.53 -0.40 0.00", "O 93 (In3Ga) 3.66 -0.62 0.08", "O 131 (In3) 3.67 0.08 0.14", "In 16 (6 O) 3.81 0.35 0.04"]}, "initial-state_shifts_in_r²SCAN_of_the_cell's_101_O": {"mean_change_from_the_perfect_film_of_the_11_within_4_Å_eV": 0.06, "greatest_eV": {"here": 0.77, "at_the_same_sites_in_the_perfect_film": 0.74}, "number_over_+0.8_eV": {"here": 0, "at_the_same_sites_in_the_perfect_film": 0}}, "rough_addition_to_the_shifts_beside_the_defect_if_it_were_alone,_with_no_background_or_free_carriers,_as_a_point_charge_in_the_film's_calculated_static_permittivity_eV": 0.37, "mean_seconds_for_one_hole_on_16_vCPUs,_with_the_last_two_starting_from_r²SCAN's_orbitals": {"the start in PBEsol": 304, "r²SCAN": 440, "LAK": 720, "HSE06": 4160}, "run_times": ["r²SCAN ground state, with core levels and field gradients, in VASP, 2 runs (173 to 174 atoms): 742 to 928 s each on 16 vCPUs (AMD EPYC).", "single points with a core hole in r²SCAN, then LAK, then HSE06, in VASP, 2 runs (173 atoms): 3,320 to 7,934 s each on 16 vCPUs (AMD EPYC, Intel Xeon).", "LAK ground state, with core levels and field gradients, in VASP (173 atoms): 694 s on 16 vCPUs (Intel Xeon).", "HSE06 ground state, with core levels and field gradients, in VASP (173 atoms): 2,734 s on 16 vCPUs (AMD EPYC)."]}